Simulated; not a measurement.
{"property": "core-level binding energies and their shifts (XPS)", "surface": "bare InP(110)", "species": "What this step leaves on the surface.", "step": "Dissociative adsorption, on bare InP(110): NH₃ dissociates at a bond to H", "equation": "NH₃ → NH₂* + H*", "notation": "A star marks what is bound to the surface.", "molecules": ["NH₃, ammonia"], "structure_from": "r²SCAN+rVV10 in our DFT code relaxed it, after a search with a learned potential. In that functional the step's energy is -0.17 eV, where a negative one is downhill. That doesn't show that the step occurs, and the product may have lower forms.", "series": ["Core levels after a step on several surfaces: NH₃ dissociates at a bond to H, changing the surface", "Core levels after a step on bare InP(110): HY dissociates at a bond to H, changing the molecule HY"], "slab": "The slab was cut from the bulk crystal, with 5 atomic layers and a bare, relaxed back. The lowest 2 are held. Here its cell has 30 In, 30 P, N and 3 H in all, on 1.47 nm², which makes 0.68 of the added species per nm².", "definition": "A binding energy is the energy that takes one electron out of that atom's core shell, with the other electrons relaxed and the nuclei held, as in the main line of an X-ray photoelectron spectrum (XPS). It counts from the clean face's vacuum level, with the substrate's own lines held where they are on the clean face, as spectra are aligned in practice. A measured spectrum counts from the sample's Fermi level, and so lies several eV lower, so it's the distances between the lines here, the substrate's included, that compare with one. A shift is this line less the other, so that a positive one is a higher binding energy. Its initial-state part is the change in the depth of the shell's Kohn–Sham level without a hole, and its final-state part is the rest, which is negative where the hole is better screened. Satellites, multiplets and vibrations are left out.", "method": "Plane-wave PAW DFT in VASP 6.6.1, in r²SCAN, HSE06 and PBEsol, all on that one structure, with a cutoff of 450 eV, real-space projectors, Gaussian smearing of 0.05 eV, a shifted 2×2 mesh, and the Coulomb kernel cut off across the vacuum. The PAW files are In_d, P_GW, N_GW and H. Each energy is the difference of two self-consistent total energies, with and without the hole (ΔSCF). The hole is spherical and has no spin, and the rest of the core is frozen. The runs have no spin. The electron leaves the slab. Our own classical correction turns the thin slab, with a hole in every cell, into a thick solid with one hole. It treats the hole as a charge in a layered dielectric (after Komsa and Pasquarello, Phys. Rev. Lett. 110, 095505, 2013), whose permittivity is the slab's own answer to a field in r²SCAN. With a hole the bands' fillings are held, with few or no empty bands, so VASP's warnings of too few bands and of their order are expected. The energy is minimised until a step gains under 3 meV, or for at most 16 steps (twice, if those still gain over 30), in PBEsol from the ground state's orbitals, and then in each other functional from the last one's. That aims at the state which grows out of the ground state, though where the hole pulls an empty level down, electrons can drift into it. HSE06 took one point of that mesh, plus r²SCAN's change from there to the whole mesh. Charges are Bader's, from critic2, and count the hole's own. They're only a rough guide to a shift, since a hole makes its atom's basin swell, and the border between two atoms of one element moves easily. So a species' gain of Bader electrons overstates what the hole draws from the slab, most of all where its atom is bonded to the surface. A bond here is a distance within about 0.4 Å of the sum of two covalent radii.", "scale": "The calculation gives only differences, so each functional is made to match one measured line of each element, which no shift depends on: N 1s at 405.52 eV in NH3 gas (as given by Jana and Herbert, 2023); In 3d5/2 at 443.9 eV from the Fermi level in indium (as given by the X-Ray Data Booklet), with HSE06 made to match r²SCAN on InMe3 gas instead; P 2p3/2 at 137.04 eV in PH3 gas (our estimate from the 136.87 eV of Perry et al., 1974, on a later calibration). ", "known_errors": "Our lab check was on bare and ended faces of Si, Ge, diamond and SiC, small organic molecules on Si and Ge, and bare III–V faces. r²SCAN missed 31 measured shifts between two lines of one element in one sample by 0.12 eV on average, or 25% of their mean size (HSE06 by 0.12 eV and PBEsol by 0.14 eV), and by 0.6 at most, and had the right sign in 24 of the 25 of 0.2 eV or more. It missed 6 distances between lines of unlike elements by 0.17 eV on average, or 0.06% (HSE06 by 0.16 eV and PBEsol by 0.24 eV), and by 0.3 at most. In a change of those from one species or surface to another it missed by 0.23 eV, or 25% of the changes' mean size. That met our own marks. It had no case like this one, with such a species on this sort of substrate, so these values' errors may be larger. The scale of In is set in a metallic crystal, and carries over to other materials less well. On such scales r²SCAN's binding energies of gases were off from measurements by -0.1 to +0.1 eV for Sn, -1.2 to -0.3 eV for Ti, -1.1 to -0.3 eV for Cr, +0.3 to +0.4 eV for Fe and +0.2 to +0.9 eV for Co (at most 0.3%), and no other element was tested. A distance between such a line and another element's has that error too, and shifts between like compounds should be surer. On the molecules by which we chose the PAW files, r²SCAN's shifts differed on average from those of all-electron PySCF, whose whole core relaxes, by 0.04 eV for N (1%; 8 molecules; 0.02 eV in the final-state part alone), 0.04 eV for In (2%; 3 molecules; 0.08 eV in the final-state part alone) and 0.25 eV for P (7%; 6 molecules; 0.10 eV in the final-state part alone). In tests on a few insulators and semiconductors, a line moved by 0.03 eV on average and 0.16 at most with the holes twice as far apart, at the same coverage (21 holes, in PBEsol); by 0.03 eV on average and 0.10 at most with a thicker slab (9 holes, in PBEsol); by 0.01 eV on average and 0.08 at most with a finer k-mesh (15 holes, in PBEsol); by 0.03 eV on average and 0.13 at most with a cutoff of 600 eV and exact projectors (9 holes, in r²SCAN). Between our thin slabs of one compound, the distance of the substrate's own lines from each other varies by up to about 0.4 eV (0.7 in SrTiO₃). No shift of a surface species from a free molecule was checked against measurements, and such a one also has the error of the face's vacuum level. The lines are for this coverage, and include the field of the species in the other cells. In three PBEsol tests outside metals, a quarter of the coverage moved a line by 0.14 to 0.37 eV, or 14 to 27% of the species' change to the vacuum level. A line also depends on its structure: bonds 0.02 Å shorter moved one molecule's Hf 4f by 0.22 eV.", "substrate": {"about": "Its own lines are of a hole on one atom near the clean slab's middle, which is only 4 Å under its outermost atoms, moved by their initial-state shifts to the mean of that element's atoms there.", "binding_energy_eV": {"In 3d5/2": {"r²SCAN": 449.21, "HSE06": 449.18, "PBEsol": 449.12}, "P 2p3/2": {"r²SCAN": 133.32, "HSE06": 133.34, "PBEsol": 133.51}}, "electronic_permittivity_in_the_slab's_middle_in_r²SCAN": 10.0, "change_of_the_vacuum_level_from_the_clean_face's_in_r²SCAN_eV": 0.09}, "lines": [{"line": "N 1s", "atom": "N1", "which_is": "N in NH2, bonded to 2 H, and to In of the surface", "atoms_like_it_with_itself": 1, "bond_lengths_ang": {"H": [1.02, 1.02], "surface In": [2.07]}, "height_over_the_clean_face's_outermost_heavy_atom_ang": 1.6, "binding_energy_eV": {"r²SCAN": 401.53, "HSE06": 401.48, "PBEsol": 401.63}, "shifts": [{"from": "free NH3's N bonded to 3 H", "eV": {"r²SCAN": -3.99, "HSE06": -4.04, "PBEsol": -3.89}, "initial-state_part_in_r²SCAN_eV": -0.44, "final-state_part_in_r²SCAN_eV": -3.55}], "in_r²SCAN": {"bader_charge_without_and_with_the_hole_e": [-1.29, -1.23], "species'_gain_of_bader_electrons_with_the_hole": 0.39, "correction_for_the_hole's_images_already_included_eV": 2.19}}, {"line": "In 3d5/2", "atom": "In2", "which_is": "surface In bonded to 3 P, and to N of the species", "atoms_like_it_with_itself": 1, "bond_lengths_ang": {"P": [2.53, 2.58, 2.66], "species N": [2.07]}, "height_over_the_clean_face's_outermost_heavy_atom_ang": -0.1, "binding_energy_eV": {"r²SCAN": 448.86, "HSE06": 448.83, "PBEsol": 448.83}, "shifts": [{"from": "the substrate's own line", "eV": {"r²SCAN": -0.35, "HSE06": -0.35, "PBEsol": -0.29}, "initial-state_part_in_r²SCAN_eV": -0.7, "final-state_part_in_r²SCAN_eV": 0.35}], "in_r²SCAN": {"bader_charge_without_and_with_the_hole_e": [1.13, 1.34], "correction_for_the_hole's_images_already_included_eV": 2.0}}, {"line": "P 2p3/2", "atom": "P3", "which_is": "surface P bonded to H and 3 In", "atoms_like_it_with_itself": 1, "bond_lengths_ang": {"H": [1.42], "In": [2.53, 2.57, 2.66]}, "height_over_the_clean_face's_outermost_heavy_atom_ang": -0.4, "binding_energy_eV": {"r²SCAN": 134.02, "HSE06": 134.03, "PBEsol": 134.11}, "shifts": [{"from": "the substrate's own line", "eV": {"r²SCAN": 0.7, "HSE06": 0.69, "PBEsol": 0.6}, "initial-state_part_in_r²SCAN_eV": 0.23, "final-state_part_in_r²SCAN_eV": 0.47}], "in_r²SCAN": {"bader_charge_without_and_with_the_hole_e": [-0.17, -0.52], "correction_for_the_hole's_images_already_included_eV": 1.95}}], "agreement_of_the_functionals": {"shifts_whose_sign_they_agree_on": 3, "shifts_whose_sign_they_disagree_on": 0, "their_mean_span": "0.10 eV, or 6% of the shifts' mean size"}, "clean_face's_top_atoms'_binding_energies_in_r²SCAN_eV": ["P bonded to 3 In, 0.0 Å deep: 133.15", "In bonded to 3 P, 0.7 Å deep: 449.51"], "structure": {"about": "In Å, with z along the outward normal. The atoms with lines are numbered, and the rest of the species and the slab's nearest atoms follow.", "cell_ang": [[12.486, 0.0, 0.0], [0.0, 11.772, 0.0], [0.0, 0.0, 21.0]], "atoms": ["N1 0.00 0.00 0.00", "In2 0.38 1.10 -1.71", "P3 -1.89 2.48 -1.96", "H -0.49 -0.86 -0.22", "H 0.86 -0.28 0.47", "H -2.08 3.36 -0.86", "In -4.19 1.46 -2.27", "P 2.23 2.82 -1.54", "In -1.93 4.11 -3.94", "P 0.15 -0.29 -3.87", "P -1.94 -3.09 -1.59"]}, "run_times": ["the ground state of a slab in VASP, in PBEsol and then r²SCAN, with its answer to a field (64 atoms): 830 s on 16 vCPUs (Intel Xeon).", "the ground state of a slab in VASP, in PBEsol and then r²SCAN and then HSE06 (64 atoms): 1,144 s on 16 vCPUs (Intel Xeon).", "a core hole of a slab in VASP, in PBEsol and then r²SCAN, 3 runs (64 atoms): 395 to 464 s each on 16 vCPUs (AMD EPYC).", "a core hole of a slab in VASP, in PBEsol and then r²SCAN and then HSE06, 3 runs (64 atoms): 887 to 1,042 s each on 16 vCPUs (AMD EPYC, Intel Xeon)."]}